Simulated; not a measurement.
{"formula": "BaAlSn", "space_group": "P6_3/mmc", "property": "orbital make-up of the electronic states", "method": {"name": "r²SCAN, with Löwdin's projections of the states", "program": "our DFT code", "known_error": "In our tests on 61 crystals, our DFT code and VASP agreed within 0.05 eV on a centre and 1 point on a share nine times in ten, but another choice of orbitals often changes a share by 10 to 60% of itself, and typically moves a centre by 0.1 eV, or by 0.3 for an early metal's d and 0.7 for a metal's p."}, "notes": ["Our DFT code projects the states on free atoms' orbitals, made orthogonal by Löwdin's method, and our own script averages over energy, so counts and shares are approximate.", "A shell's centre is the mean energy of the middle 80% of its filled states, over all its element's atoms, and its marks are the means around their 10% and 90% points. Its count includes its share of the bonds, so a formally empty shell has one too.", "Energies are from the Fermi level, and states are counted down to −17 eV. A shell may have gaps between its marks, so its centre is a mean and needn't be a level. Weight in a distant band can pull a mark far out, and the centre too.", "Densities of states are of both spins, and are converged to about 5%, except beside narrow peaks and in dips. Those at the Fermi level are averaged over about 0.1 eV, so beside a steep edge they take in its tail.", "The rest of the states lies in shells that aren't named, such as most elements' outer s, or in no orbital, as between the atoms. Most metals' empty p shells aren't projected on, so their neighbours' counts and shares take in part of that weight.", "The empty d shell of Ba is projected on for the shares, and not for the counts.", "The d shell of Ba is wide enough to take in part of the neighbours' states, so its weight at the Fermi level can be too high.", "These states are calculated without spin–orbit coupling, which would split Ba 5p and Sn 5p."], "structure": {"cell": {"a": 4.646, "c": 20.922}, "sites": [["Ba", "2a", 0, 0, 0], ["Ba", "2b", 0, 0, 0.25], ["Al", "4f", "1/3", "2/3", 0.1404], ["Sn", "4f", "1/3", "2/3", 0.6169]], "relaxed_in": "r²SCAN", "starting_structure": "a calculated one from the Alexandria database"}, "values": {"filled_shells": {"Ba 5p": {"electrons_per_atom": 6.0, "centre_eV": -13.93, "lower_mark_eV": -14.2, "upper_mark_eV": -13.5}, "Al 3p": {"electrons_per_atom": 2.5, "centre_eV": -2.71, "lower_mark_eV": -8.4, "upper_mark_eV": -0.5}, "Sn 5s": {"electrons_per_atom": 1.3, "centre_eV": -7.84, "lower_mark_eV": -8.8, "upper_mark_eV": -4.3}, "Sn 5p": {"electrons_per_atom": 3.4, "centre_eV": -2.46, "lower_mark_eV": -5.5, "upper_mark_eV": -1.1}}, "states_at_the_fermi_level_per_eV_per_atom": 0.55, "mean_states_per_eV_per_atom_in_ranges_from_the_fermi_level": {"−1.5 to 0 eV": 0.4, "−0.3 to 0 eV": 0.45, "0 to 0.3 eV": 0.47, "0 to 1.5 eV": 0.45}, "shares_at_the_fermi_level_percent": {"Ba 5d": 53, "Al 3p": 24, "Sn 5p": 14, "Sn 5s": 1, "the rest": 8}, "states_at_the_fermi_level_per_eV_per_atom_of_its_element": {"Ba 5d": 0.87, "Al 3p": 0.4, "Sn 5s": 0.018, "Sn 5p": 0.24}}, "ground_state": {"method": "r²SCAN", "program": "our DFT code", "energy_above_hull_meV_per_atom": 8, "magnetic_order": "none"}, "notes_on_the_results": {"notes": ["Within 1.5 eV of the Fermi level the density of states, per eV and atom and averaged over about 0.1 eV, is highest (1.09) at the lower end of that range. Within 1.5 eV of the Fermi level it is lowest (0.15) at −1.00 eV."]}, "run_times": {"this_property": ["Our DFT code, r²SCAN single point with density of states, 2 runs (12 atoms, 243 k-points, 1,024-point k-mesh for the density of states): 14 to 21 s each on 16 vCPUs (AMD EPYC).", "Of these, the runs added for the analysis of the shells (methods run: r²SCAN) used 5.6 vCPU-minutes.", "Of these, the runs added for the analysis of the Fermi level (methods run: r²SCAN) used 3.7 vCPU-minutes.", "A calculation may also rest on runs that weren't added for it."]}}